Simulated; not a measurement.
{"material": "amorphous Zr₆₆Hf₁₈Mg₁₆ oxide", "family": "amorphous high-κ oxides", "design": {"base": "Zr", "second": "Mg", "second_percent": 16, "third": "Hf", "third_percent": 18, "fourth": null, "fourth_percent": 0, "nitrogen": 0}, "nominal_atomic_percent": {"Hf": 6.34, "Mg": 5.63, "O": 64.79, "Zr": 23.24}, "method": "One cell of this glass, which learned potentials quenched from the melt and DFT then relaxed. One cell's values scatter about the glass's. Springs kept the hot anions from pairing. So fast a quench leaves more disorder than a real glass has, and the composition may really crystallise or unmix. VASP then calculated the cells in r²SCAN+rVV10 at one k-point, without spin. A cell counts as relaxed if no force is over 0.15 eV/Å. A learned potential proposes how the ions follow a strain or a field, and directions in which it slides are pinned. That can leave one cell's modulus a fifth too high. The moduli are Voigt's averages, an upper bound. Neighbours are counted within 1.32 times the cation's usual distance to its three nearest anions, and their means are over the cations. The mean bond length averages each kind of bond's median. The formation energy is from the elements' crystals and molecules, whose runs had their own cutoff and k-meshes, with no correction. The electrons' responses are plain r²SCAN's. The spectrum is of independent electrons on a finer mesh, with the empty bands raised by HSE06's shift. Tauc's line is fitted where α is 30,000 to 200,000 per cm, and no gap is given where it ends well below the cells' lowest transitions. The index is at 633 nm, from ε∞ in a finite field, with that spectrum's dispersion.", "check_against_measurements": {"summary": "Against measurements on dense films and bulk glasses of oxides and oxynitrides, this method's mean error, and its root-mean-square error in a change, were: density 1% low and 5% (45 cases); Young's modulus 18% low and 21% (29 cases); index 1% high and 3% (34 cases); dielectric constant κ 3% low and 37% (76 cases); Tauc gap 13% low and 23% (31 cases, and 1 with no value). Over amorphous materials of all sorts, they were 1% high and 2% for 50 bond lengths, and 1% high and 13% for 53 coordination numbers. No formation energy or thermal conductivity was compared.", "properties": {"density": {"bar": "met", "least_change_taken_as_resolved": "12%"}, "Young's modulus": {"bar": "missed, with an error in a change of 21% (23% among films), against a bar of 11% and 64% for predicting no change", "least_change_taken_as_resolved": "26%"}, "refractive index": {"bar": "missed, with an error in a change of 4.1% among films, against a bar of 3.5% and 19% for predicting no change", "least_change_taken_as_resolved": "7%"}, "dielectric constant κ": {"bar": "missed, with an error in a change of 37% (45% among films), against a bar of 15% and 90% for predicting no change", "least_change_taken_as_resolved": "57%"}, "Tauc gap": {"bar": "missed, with an error in a change of 23%, against a bar of 9% and 39% for predicting no change", "least_change_taken_as_resolved": "26%"}, "mean bond length": {"bar": "missed, with an error in a change of 2.7% among films, against a bar of 2% and 22% for predicting no change", "least_change_taken_as_resolved": "4%"}, "mean coordination number": {"bar": "missed, with an error in a change of 13% (15% among films), against a bar of 10% and 69% for predicting no change", "least_change_taken_as_resolved": "17%"}}}, "known_limit": "In the comparison with measurements, five of nine films with much La or Zr had a calculated κ of 1.6 to 1.8 times the measured one, though two of LaLuO₃ had a third too little. So a rise in κ that comes from adding either may not be real.", "atoms_in_the_cell": {"Hf": 6, "Mg": 6, "O": 66, "Zr": 24}, "density_g_per_cm3": 5.825, "youngs_modulus_gpa": 142.773, "mean_coordination": 6.111, "mean_bond_length_angstrom": 2.107, "formation_energy_ev_per_atom": -3.574, "static_dielectric_constant": 22.657, "refractive_index": 2.105, "tauc_gap_ev": 5.157, "bulk_modulus_gpa": 137.724, "shear_modulus_gpa": 53.786, "electronic_dielectric_constant": 4.287, "hse06_gap_between_levels_at_gamma_ev": 4.953, "failures": [], "structure_from_the_learned_potential": {"cubic_cell_side_angstrom": 10.839, "positions_angstrom": {"Hf": [[9.02, 2.372, 7.37], [5.791, 4.212, 6.24], [5.969, 1.877, 8.804], [3.489, 4.937, 8.179], [5.385, 9.435, 4.746], [2.794, 8.975, 2.46]], "Mg": [[1.58, 10.349, 10.684], [0.805, 7.605, 7.61], [0.882, 3.711, 5.222], [7.422, 0.303, 2.779], [8.279, 7.252, 0.891], [0.439, 1.933, 10.059]], "O": [[1.273, 8.135, 3.856], [10.826, 1.709, 8.118], [1.954, 10.721, 7.09], [6.768, 4.598, 4.226], [2.477, 8.198, 6.599], [2.576, 3.556, 0.882], [4.406, 3.085, 7.655], [4.316, 1.941, 2.472], [8.198, 1.821, 9.53], [7.19, 1.947, 3.799], [5.856, 7.32, 4.618], [9.055, 10.751, 1.763], [4.764, 3.199, 4.706], [6.971, 2.684, 7.075], [3.481, 6.613, 3.057], [8.857, 9.57, 8.833], [6.55, 10.767, 9.266], [5.492, 5.39, 8.011], [1.746, 2.982, 3.564], [8.992, 0.358, 6.803], [3.447, 10.318, 0.866], [7.928, 5.588, 10.777], [7.083, 7.131, 8.934], [4.472, 0.322, 4.993], [7.687, 3.412, 1.781], [7.578, 5.356, 6.396], [10.415, 0.147, 10.249], [4.357, 0.579, 7.975], [2.196, 1.053, 9.703], [2.541, 7.635, 0.911], [1.924, 6.115, 8.115], [9.77, 3.067, 5.645], [10.764, 9.088, 6.613], [2.166, 2.394, 5.981], [1.148, 8.993, 9.254], [9.397, 7.797, 4.417], [10.459, 3.547, 10.82], [10.416, 6.076, 7.137], [8.024, 8.073, 6.63], [7.322, 9.933, 4.337], [5.539, 7.261, 0.596], [1.156, 5.36, 2.248], [7.513, 6.81, 2.647], [1.185, 1.406, 1.19], [10.141, 6.829, 9.492], [2.1, 10.829, 3.545], [1.918, 3.598, 8.658], [5.407, 9.142, 6.783], [9.394, 5.192, 3.85], [10.134, 7.292, 1.542], [9.222, 4.199, 8.535], [7.476, 8.882, 0.074], [10.533, 10.472, 4.406], [0.915, 9.484, 1.462], [5.02, 8.948, 2.503], [6.517, 0.215, 1.068], [1.237, 5.674, 4.92], [1.31, 5.751, 10.628], [6.494, 3.714, 9.798], [3.932, 5.408, 10.101], [3.926, 5.366, 6.105], [4.736, 1.998, 10.323], [5.023, 4.897, 1.8], [10.094, 2.297, 2.81], [3.442, 8.808, 4.49], [4.76, 8.861, 9.35]], "Zr": [[10.798, 6.612, 3.402], [8.326, 3.644, 10.727], [8.647, 6.174, 7.911], [9.003, 9.568, 5.47], [6.914, 8.967, 8.301], [0.041, 0.237, 2.474], [7.801, 6.546, 4.689], [2.899, 6.719, 5.058], [3.305, 1.823, 4.345], [3.348, 1.628, 0.694], [2.983, 5.584, 1.123], [1.536, 9.706, 5.269], [0.592, 7.618, 0.056], [5.545, 6.801, 2.568], [8.697, 3.26, 3.864], [2.688, 1.796, 7.827], [5.474, 9.446, 0.441], [8.332, 10.727, 10.603], [3.691, 9.531, 7.827], [0.785, 3.419, 1.875], [0.397, 5.008, 8.996], [5.819, 3.285, 2.859], [5.974, 5.702, 9.984], [10.593, 10.474, 8.211]]}}, "structure_relaxed_by_dft": {"cubic_cell_side_angstrom": 10.835, "positions_angstrom": {"Hf": [[9.012, 2.363, 7.374], [5.792, 4.207, 6.234], [5.959, 1.868, 8.789], [3.489, 4.927, 8.163], [5.378, 9.433, 4.76], [2.797, 8.979, 2.459]], "Mg": [[1.579, 10.353, 10.689], [0.808, 7.597, 7.602], [0.879, 3.709, 5.228], [7.426, 0.298, 2.774], [8.287, 7.253, 0.897], [0.437, 1.928, 10.058]], "O": [[1.278, 8.134, 3.861], [10.818, 1.71, 8.12], [1.951, 10.719, 7.1], [6.762, 4.61, 4.212], [2.476, 8.191, 6.592], [2.579, 3.561, 0.885], [4.408, 3.075, 7.637], [4.321, 1.932, 2.472], [8.194, 1.811, 9.509], [7.191, 1.942, 3.802], [5.84, 7.323, 4.628], [9.061, 10.743, 1.758], [4.767, 3.198, 4.695], [6.964, 2.673, 7.072], [3.478, 6.614, 3.055], [8.852, 9.575, 8.828], [6.539, 10.76, 9.262], [5.495, 5.379, 8.002], [1.729, 2.962, 3.562], [8.987, 0.359, 6.805], [3.446, 10.319, 0.862], [7.916, 5.587, 10.79], [7.083, 7.119, 8.929], [4.43, 0.309, 5.051], [7.684, 3.409, 1.776], [7.584, 5.341, 6.389], [10.422, 0.142, 10.242], [4.353, 0.566, 7.994], [2.193, 1.055, 9.699], [2.544, 7.642, 0.906], [1.932, 6.12, 8.128], [9.765, 3.055, 5.645], [10.765, 9.08, 6.609], [2.167, 2.398, 5.978], [1.164, 8.991, 9.246], [9.394, 7.799, 4.417], [10.458, 3.546, 10.809], [10.428, 6.057, 7.132], [8.028, 8.061, 6.63], [7.313, 9.936, 4.343], [5.512, 7.257, 0.6], [1.158, 5.361, 2.251], [7.511, 6.838, 2.652], [1.189, 1.408, 1.181], [10.132, 6.838, 9.483], [2.106, 10.82, 3.53], [1.908, 3.595, 8.645], [5.398, 9.137, 6.787], [9.388, 5.197, 3.85], [10.138, 7.282, 1.54], [9.213, 4.195, 8.538], [7.468, 8.873, 0.067], [10.538, 10.473, 4.414], [0.912, 9.481, 1.462], [5.019, 8.955, 2.51], [6.519, 0.228, 1.056], [1.242, 5.667, 4.911], [1.306, 5.752, 10.63], [6.497, 3.712, 9.782], [3.93, 5.401, 10.087], [3.925, 5.353, 6.101], [4.716, 2.029, 10.296], [5.023, 4.899, 1.798], [10.086, 2.302, 2.801], [3.444, 8.807, 4.486], [4.77, 8.846, 9.349]], "Zr": [[10.793, 6.616, 3.409], [8.321, 3.646, 10.709], [8.653, 6.168, 7.908], [9.004, 9.568, 5.473], [6.912, 8.958, 8.302], [0.046, 0.248, 2.478], [7.792, 6.553, 4.698], [2.905, 6.718, 5.051], [3.305, 1.82, 4.34], [3.348, 1.635, 0.693], [2.99, 5.593, 1.113], [1.546, 9.708, 5.268], [0.598, 7.626, 0.054], [5.545, 6.801, 2.572], [8.691, 3.263, 3.869], [2.687, 1.794, 7.824], [5.471, 9.441, 0.441], [8.325, 10.731, 10.595], [3.677, 9.517, 7.841], [0.782, 3.429, 1.869], [0.401, 5.007, 8.996], [5.822, 3.285, 2.848], [5.966, 5.701, 9.981], [10.6, 10.469, 8.213]]}}, "run_times": ["melt and quench on the learned potential PET-MAD-S 1.6 (with VASP's single points, to correct its pressure), 6 runs (99 to 102 atoms): 5,259 to 8,126 s each on 4 vCPUs (AMD EPYC).", "r²SCAN+rVV10 relaxation in VASP, 6 runs (99 to 102 atoms): 288 to 765 s each on 16 vCPUs (AMD EPYC, Intel Xeon).", "r²SCAN response to a field in VASP, 4 runs (99 to 102 atoms): 1,018 to 1,436 s each on 16 vCPUs (AMD EPYC, Intel Xeon).", "r²SCAN+rVV10 force constants in VASP, 4 runs (99 to 102 atoms): 450 to 854 s each on 16 vCPUs (AMD EPYC, Intel Xeon).", "r²SCAN+rVV10 elastic constants in VASP, 6 runs (99 to 102 atoms): 605 to 1,125 s each on 16 vCPUs (AMD EPYC, Intel Xeon).", "HSE06 levels in VASP, 4 runs (99 to 102 atoms): 160 to 357 s each on 16 vCPUs (Intel Xeon).", "r²SCAN optical spectrum in VASP, 4 runs (99 to 102 atoms): 470 to 634 s each on 16 vCPUs (AMD EPYC, Intel Xeon)."]}